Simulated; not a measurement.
{"material": "amorphous SiO₂/largely crystalline HfO₂ with an oxide layer of 75% Ba and 25% Sc", "family": "dipole layers between amorphous silica and largely crystalline hafnia", "design": {"dopant": "Ba", "codopant": "Sc", "share": 25}, "added_cations_1e14_per_cm2": {"Ba": 5.44, "Sc": 1.81}, "method": "Learned potentials made this structure. NEP89 quenched the two films, and PET-MAD relaxed them, and then, with every mass set to 25 u, melted the middle of the stack at 5000 K, held it at 3200 K for 4.5 ps, cooled it to 1400 K in 9 ps and then to 100 K, and relaxed it. r²SCAN at 500 eV (PAW, Γ point, dipole correction) then relaxed it for up to 12 steps, towards 0.12 eV/Å. Atoms tagged 0 stayed where the potentials put them, and those tagged 2 moved as one body. The undoped stacks' and crystalline oxides' values were calculated beforehand in the DFT code, with the same PAW files. A threshold shift is the vacuum step of a blank, which is the same stack with a layer of HfO₂, less this stack's.", "check_against_measurements": "This method missed its check: for six elements, differences between mean shifts were 0.32 V off, where 0.25 was allowed and predicting no change gives 0.44. That supports a large change's direction, and not its size. The other quantities are unchecked. No measured shift was compared for Ba. Measured with Sc alone, in other stacks: −0.05 V for a whole film of its oxide, with fixed charge taken out (Adachi et al., ECS Transactions 11(4), 157, 2007).", "limits": "There is no silicon channel, gate metal or fixed charge, and the layer was put at the interface by hand. The potentials have no explicit long-range electrostatics. PET-MAD's energies favour large dipoles more than r²SCAN's do, so it probably exaggerates differences between layers. The slab's free faces can set its gap. The melt's height is fixed by an assumed volume for each oxide, which the added thickness mostly repeats.", "note": "This is one small glass. Its step scatters from glass to glass by 0.6 to 1.2 V, depending on the layer, so only the mean of many is a prediction. A state's shares are as the DFT code divides it among the atoms, and another division would give other shares.", "zero_of_the_shifts": "The blank only adds HfO₂ to HfO₂, which should shift nothing, yet its vacuum step lies 0.26 ± 0.05 V from that of the stack with no layer, for an unknown cause. So the zero of these shifts is unsure by about that much, and those from the blank were mostly more negative than the measured ones.", "threshold_shift_of_all_cells_V": {"mean": -1.13, "standard_error": 0.088, "cells": 126, "mean_from_the_stack_with_no_layer": -0.873}, "r2SCAN": {"vacuum_step_hafnia_less_silica_eV": -1.538, "slab_gap_eV": 3.675, "highest_filled_state_shares": {"O": 0.91, "Si": 0.03, "Hf": 0.0, "Sc": 0.0, "Ba": 0.06}, "lowest_empty_state_shares": {"O": 0.4, "Si": 0.0, "Hf": 0.6, "Sc": 0.0, "Ba": 0.0}, "threshold_shift_V": 0.187, "largest_force_left_eV_per_angstrom": 0.073, "dopants": {"Ba": {"effective_coordination_number": 5.59, "oxygen_bond_angstrom": 2.731, "share_of_its_oxygens_on_Si": 0.43, "share_of_its_oxygens_on_Hf": 0.57}, "Sc": {"effective_coordination_number": 4.55, "oxygen_bond_angstrom": 2.047, "share_of_its_oxygens_on_Si": 0.2, "share_of_its_oxygens_on_Hf": 0.8}}, "Si_O_Si_bridges": 46, "oxygens_on_one_Si": 5, "O_O_bonds": 0}, "structure_from_the_learned_potentials": {"cell_angstrom": [10.5, 10.5, 29.0], "elements": "O O O O Si O O Si O Si O Si O O O O O Si Si O O Si Si Si O Si O O O Si O O O Si Si O O O Si O Si O O Si O Si O O Si O O O O O Si O O O O O O Si O Si Si O O O Si O O Si O O Hf O O O O O Hf O Hf Hf O O O Hf Hf O Hf Hf O O Hf Hf O O O O O O O O O Hf O O Hf Hf O O O O O O O Hf O O O Hf Hf Hf O Hf Hf O O O Hf O O O Hf O O O Hf O Hf O Hf O Sc O Ba Ba O Ba O Ba Ba O O Sc Ba O O O O", "tags": "11101010110011101010101001111111010100000111000000000001100111001111000111221212221211212222211111112212122121221211212111211122221221122111212211111111111111111", "positions_angstrom": [[2.487, 5.937, 11.429], [7.741, 8.096, 9.855], [9.629, 1.161, 11.725], [5.884, 2.443, 5.512], [0.329, 0.513, 10.713], [0.564, 1.267, 5.427], [6.934, 1.778, 12.026], [8.22, 1.629, 8.312], [8.8, 5.815, 9.265], [3.852, 5.482, 10.593], [4.979, 0.571, 7.278], [3.121, 4.092, 7.695], [6.757, 9.772, 11.427], [0.306, 9.764, 9.638], [9.368, 6.533, 14.172], [8.508, 2.124, 5.273], [8.918, 8.567, 12.339], [9.2, 8.319, 5.889], [1.332, 8.608, 9.012], [8.0, 7.351, 5.283], [5.636, 0.993, 9.802], [5.835, 0.018, 8.531], [7.451, 8.165, 11.607], [1.862, 1.843, 8.789], [3.276, 1.653, 5.643], [4.238, 7.966, 9.009], [8.322, 2.072, 9.789], [3.325, 4.83, 9.155], [10.401, 5.468, 11.393], [1.05, 6.626, 11.314], [8.594, 3.823, 11.551], [0.85, 7.315, 9.869], [7.012, 6.582, 7.56], [8.847, 5.386, 10.834], [3.934, 6.487, 6.182], [2.905, 8.836, 9.4], [9.583, 1.3, 7.509], [5.411, 6.386, 5.488], [4.66, 1.943, 6.462], [0.157, 7.94, 5.24], [6.974, 6.236, 5.959], [10.291, 9.003, 14.636], [3.072, 1.677, 9.864], [8.367, 2.205, 11.348], [1.915, 0.639, 7.698], [9.534, 1.0, 5.906], [1.792, 3.168, 7.827], [2.84, 7.321, 5.323], [8.152, 7.243, 8.521], [7.395, 0.229, 8.124], [2.162, 9.77, 5.437], [4.149, 7.168, 7.624], [7.429, 4.682, 5.641], [3.195, 5.057, 6.407], [1.643, 8.293, 5.82], [2.371, 2.486, 12.36], [4.566, 6.908, 10.172], [9.048, 9.944, 5.638], [7.467, 2.858, 7.554], [7.826, 6.334, 11.625], [0.824, 7.582, 12.642], [5.933, 0.615, 11.335], [4.41, 3.12, 7.551], [1.981, 0.748, 6.052], [2.905, 1.293, 11.451], [0.565, 1.814, 9.759], [5.438, 9.015, 8.835], [1.683, 0.175, 11.587], [7.337, 3.072, 5.946], [9.196, 7.953, 7.492], [1.437, 8.235, 7.417], [9.882, 7.914, 13.475], [1.852, 3.5, 17.857], [0.654, 8.494, 20.062], [2.354, 0.484, 23.332], [0.602, 6.883, 23.756], [3.749, 6.735, 16.186], [2.358, 9.731, 21.748], [3.884, 0.241, 15.394], [5.855, 9.738, 21.744], [9.354, 0.486, 23.33], [5.855, 7.211, 21.945], [9.562, 9.784, 19.504], [5.854, 0.488, 23.328], [8.364, 3.993, 15.517], [8.949, 0.846, 18.311], [5.854, 1.961, 21.938], [2.634, 4.998, 16.376], [7.606, 8.325, 22.228], [7.605, 4.443, 23.701], [5.854, 5.738, 23.333], [0.606, 3.071, 22.23], [4.106, 4.442, 23.705], [0.554, 3.209, 20.11], [7.285, 7.222, 18.355], [0.378, 2.069, 18.274], [2.265, 8.592, 17.891], [2.691, 6.016, 18.507], [5.805, 8.627, 17.722], [3.535, 0.67, 18.612], [0.605, 4.441, 23.701], [9.355, 7.206, 21.935], [0.758, 0.54, 19.563], [7.608, 6.885, 23.755], [7.829, 8.687, 19.801], [7.606, 3.075, 22.227], [2.355, 7.204, 21.942], [8.366, 0.902, 15.61], [4.104, 8.323, 22.232], [9.242, 4.676, 19.637], [7.605, 9.693, 23.703], [0.603, 9.69, 23.699], [7.639, 3.232, 20.177], [2.355, 1.954, 21.94], [0.551, 5.714, 19.804], [3.956, 8.525, 20.001], [4.103, 6.884, 23.76], [6.015, 4.402, 19.563], [9.356, 1.957, 21.94], [5.479, 6.188, 18.656], [4.111, 3.6, 20.014], [2.217, 4.424, 19.649], [4.104, 3.074, 22.23], [4.129, 7.544, 18.061], [0.79, 6.132, 16.546], [2.408, 9.795, 19.561], [2.354, 5.734, 23.333], [5.854, 4.489, 21.746], [4.104, 1.634, 23.756], [4.106, 9.692, 23.705], [4.079, 1.52, 16.83], [7.604, 1.635, 23.754], [9.352, 9.734, 21.745], [0.754, 1.089, 16.579], [7.846, 2.533, 16.824], [9.356, 4.484, 21.744], [0.605, 1.632, 23.759], [7.556, 5.784, 19.877], [0.688, 7.12, 18.327], [3.965, 3.412, 16.205], [9.354, 5.737, 23.327], [9.392, 3.437, 17.965], [0.606, 8.32, 22.227], [2.357, 4.483, 21.749], [9.169, 5.81, 16.1], [6.435, 7.91, 12.911], [6.105, 0.305, 19.425], [0.283, 3.568, 13.51], [6.023, 1.291, 16.906], [2.419, 8.627, 14.846], [2.17, 4.641, 14.556], [4.276, 3.219, 13.609], [6.671, 5.734, 13.789], [7.533, 6.938, 16.359], [4.409, 0.786, 12.018], [9.84, 10.283, 16.232], [6.424, 9.613, 15.194], [9.24, 6.269, 18.173], [9.918, 8.814, 17.762], [4.76, 4.672, 11.608], [6.531, 3.657, 17.835]]}, "structure_after_r2SCAN": {"cell_angstrom": [10.5, 10.5, 29.0], "elements": "O O O O Si O O Si O Si O Si O O O O O Si Si O O Si Si Si O Si O O O Si O O O Si Si O O O Si O Si O O Si O Si O O Si O O O O O Si O O O O O O Si O Si Si O O O Si O O Si O O Hf O O O O O Hf O Hf Hf O O O Hf Hf O Hf Hf O O Hf Hf O O O O O O O O O Hf O O Hf Hf O O O O O O O Hf O O O Hf Hf Hf O Hf Hf O O O Hf O O O Hf O O O Hf O Hf O Hf O Sc O Ba Ba O Ba O Ba Ba O O Sc Ba O O O O", "tags": "11101010110011101010101001111111010100000111000000000001100111001111000111221212221211212222211111112212122121221211212111211122221221122111212211111111111111111", "positions_angstrom": [[2.551, 5.709, 11.367], [7.805, 8.079, 9.88], [9.694, 1.137, 11.734], [5.884, 2.443, 5.512], [0.389, 0.479, 10.746], [0.564, 1.267, 5.427], [7.021, 1.75, 12.023], [8.22, 1.629, 8.312], [8.789, 5.809, 9.267], [3.927, 5.469, 10.465], [4.979, 0.571, 7.278], [3.121, 4.092, 7.695], [6.946, 9.769, 11.443], [0.352, 9.71, 9.696], [10.077, 6.695, 13.962], [8.508, 2.124, 5.273], [9.166, 8.638, 12.285], [9.2, 8.319, 5.889], [1.392, 8.622, 8.988], [8.0, 7.351, 5.283], [5.701, 0.997, 9.806], [5.835, 0.018, 8.531], [7.656, 8.126, 11.65], [1.862, 1.843, 8.789], [3.276, 1.653, 5.643], [4.239, 8.007, 8.984], [8.364, 2.045, 9.795], [3.305, 4.902, 9.065], [10.489, 5.534, 11.302], [1.225, 6.582, 11.137], [8.704, 3.824, 11.524], [1.052, 7.198, 9.67], [7.012, 6.582, 7.56], [8.911, 5.4, 10.841], [3.934, 6.487, 6.182], [2.95, 8.952, 9.34], [9.583, 1.3, 7.509], [5.411, 6.386, 5.488], [4.66, 1.943, 6.462], [0.157, 7.94, 5.24], [6.974, 6.236, 5.959], [10.92, 9.259, 14.262], [3.119, 1.631, 9.803], [8.469, 2.211, 11.348], [1.915, 0.639, 7.698], [9.534, 1.0, 5.906], [1.792, 3.168, 7.827], [2.84, 7.321, 5.323], [8.152, 7.243, 8.521], [7.395, 0.229, 8.124], [2.162, 9.77, 5.437], [4.149, 7.168, 7.624], [7.429, 4.682, 5.641], [3.195, 5.057, 6.407], [1.643, 8.293, 5.82], [2.694, 2.453, 12.314], [4.485, 6.989, 10.19], [9.048, 9.944, 5.638], [7.467, 2.858, 7.554], [7.977, 6.363, 11.718], [1.193, 7.765, 12.259], [6.054, 0.548, 11.303], [4.41, 3.12, 7.551], [1.981, 0.748, 6.052], [3.038, 1.231, 11.386], [0.602, 1.789, 9.792], [5.484, 9.008, 8.838], [1.768, 0.186, 11.602], [7.337, 3.072, 5.946], [9.196, 7.953, 7.492], [1.437, 8.235, 7.417], [10.387, 8.1, 13.236], [2.986, 3.668, 17.328], [1.634, 8.813, 19.562], [3.368, 0.779, 22.807], [1.616, 7.177, 23.232], [4.682, 7.07, 15.64], [3.372, 10.025, 21.223], [4.755, 0.848, 15.01], [6.869, 10.033, 21.22], [10.367, 0.78, 22.805], [6.869, 7.506, 21.42], [10.54, 10.112, 19.01], [6.868, 0.782, 22.804], [9.264, 4.18, 15.079], [9.904, 1.19, 17.796], [6.868, 2.256, 21.414], [3.537, 5.331, 15.866], [8.619, 8.619, 21.703], [8.619, 4.737, 23.177], [6.868, 6.032, 22.808], [1.62, 3.365, 21.705], [5.12, 4.736, 23.18], [1.575, 3.498, 19.572], [8.228, 7.529, 17.972], [1.376, 2.367, 17.731], [3.229, 8.912, 17.377], [3.671, 6.308, 17.997], [6.762, 8.934, 17.207], [4.455, 1.037, 18.161], [1.618, 4.735, 23.177], [10.369, 7.501, 21.411], [1.722, 0.847, 19.023], [8.622, 7.179, 23.23], [8.803, 9.026, 19.349], [8.619, 3.369, 21.703], [3.368, 7.498, 21.417], [9.165, 1.238, 15.155], [5.117, 8.617, 21.707], [10.241, 4.993, 19.146], [8.619, 9.987, 23.178], [1.617, 9.985, 23.174], [8.646, 3.517, 19.626], [3.368, 2.248, 21.416], [1.575, 5.99, 19.309], [4.951, 8.864, 19.465], [5.116, 7.178, 23.235], [7.008, 4.73, 19.059], [10.37, 2.251, 21.416], [6.405, 6.538, 18.272], [5.123, 3.878, 19.484], [3.232, 4.699, 19.127], [5.118, 3.368, 21.705], [5.088, 7.851, 17.528], [1.693, 6.406, 16.13], [3.384, 10.108, 19.045], [3.368, 6.028, 22.809], [6.868, 4.784, 21.222], [5.118, 1.928, 23.231], [5.12, 9.986, 23.18], [4.98, 2.082, 16.465], [8.617, 1.93, 23.229], [10.366, 10.029, 21.22], [1.622, 1.354, 16.041], [8.778, 2.816, 16.45], [10.369, 4.778, 21.219], [1.618, 1.926, 23.235], [8.534, 6.084, 19.453], [1.659, 7.432, 17.862], [5.071, 3.957, 15.684], [10.368, 6.031, 22.803], [10.452, 3.817, 17.424], [1.619, 8.614, 21.702], [3.371, 4.777, 21.224], [10.09, 5.954, 15.8], [6.698, 7.995, 13.011], [6.998, 0.532, 18.916], [0.783, 3.791, 13.238], [6.905, 1.752, 16.604], [3.212, 9.21, 14.326], [2.885, 4.766, 14.198], [4.828, 3.263, 13.168], [7.057, 5.894, 14.266], [8.42, 7.068, 16.061], [4.5, 0.568, 11.939], [10.624, 10.609, 15.789], [7.188, 10.052, 14.643], [10.212, 6.636, 17.808], [10.864, 9.136, 17.296], [5.005, 4.611, 11.194], [7.568, 4.193, 17.28]]}, "run_times": ["melt and quench of 2 cells with the learned potential PET-MAD, 64 runs (161 atoms): 2,143 to 4,355 s each on 4 vCPUs (AMD EPYC, Intel Xeon).", "r²SCAN relaxation, 127 runs (161 atoms): 105 to 1,159 s each on 16 vCPUs (AMD EPYC, Intel Xeon).", "HSE06 single point, 4 runs (161 atoms): 403 to 1,160 s each on 16 vCPUs (AMD EPYC, Intel Xeon)."]}